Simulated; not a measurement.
{"formula": "ZrTi2Sn", "space_group": "Cmcm", "property": "Mössbauer parameters", "of": {"nucleus": "119Sn"}, "method": {"name": "r²SCAN", "program": "dft", "known_error": "In our tests its isomer shifts missed 27 measured ones by 0.12 mm/s on average, and its splittings were typically a quarter off, and too large for tin(II)."}, "notes": ["The parameters are for atoms at rest. Velocities are for the γ ray of 23.87 keV. The splitting has the sign of eQVzz, for the excited level's tabulated quadrupole moment Q of −132 mb (Stone, IAEA, INDC(NDS)-0833, 2021).", "The hyperfine field rests on the calculated magnetic order, leaves out its orbital and dipolar parts, and isn't given as a value. At Sb in Pd₂MnSb it was 15% too large (Phys. Rev. C 13, OSTI 7362589).", "The isomer shift is against CaSnO₃ or SnO₂, from the density at the nucleus by a straight line that is fitted to the measured shifts of 27 sites. How well it ranks similar crystals hasn't been tested.", "Spin–orbit coupling is left out, which can move the gradients at and beside Sn. In our tests it moved some heavy elements' by next to nothing, and Bi's in Bi₂Se₃ by over half.", "The gradients are those of the magnetic state, whose order, uneven filling of the orbitals or slight distortion can give a site a gradient or an asymmetry that the structure's symmetry forbids."], "caution": "The crystal's structure or ground state is in some doubt; see the notes after the results.", "structure": {"cell": {"a": 3.995, "b": 20.075, "c": 4.014}, "sites": [["Zr", "4c", 0, 0.1964, 0.25], ["Ti", "4c", 0, 0.5505, 0.25], ["Ti", "4c", 0, 0.9494, 0.25], ["Sn", "4c", 0, 0.3436, 0.25]], "relaxed_in": "r²SCAN", "starting_structure": "a guess, made by putting other elements into another crystal's structure, and relaxing or resizing it with learned potentials"}, "values": {"sites": {"Sn": {"isomer_shift_mm_per_s": 1.69, "quadrupole_splitting_mm_per_s": 0.08, "Vzz_1e21_V_per_m2": -1.01, "asymmetry": 0.11, "Vzz_axis": "along b (towards a neighbouring Zr)", "contact_hyperfine_field_T": null}}}, "ground_state": {"method": "r²SCAN", "program": "dft", "energy_above_hull_meV_per_atom": 0, "magnetic_order": "antiferromagnetic", "kind_of_order_is_decided_in_this_method": false}, "notes_on_the_results": {"notes": ["At Sn, a coarser mesh of k-points changes the quadrupole splitting by 0.01 mm/s.", "At Sn the calculation gives a contact hyperfine field of size 1.9 T.", "By Löwdin's projections, Sn's valence shell holds 1.36 s and 3.35 p electrons, of which the p orbital along the axis of Vzz holds 1.15 electrons, and the two across it 1.10 each on average. These counts move charge from anions to cations, so they compare only between sites with like neighbours, and to about 0.03 electron. In our tests an imbalance of under 0.2 electron followed the gradient poorly. In a few test crystals an s electron was worth about +3.6 mm/s of shift, and a p electron −0.4.", "The remaining notes are on the crystal's structure and ground state.", "The magnetic order is undecided, since the lowest states are too close to rank with confidence. Only some starts reach its moments, and DFT often gives such a metal moments that the real one lacks, so this one's may not be real."]}, "run_times": {"this_property": ["r²SCAN single point with electric field gradients, 2 runs (16 atoms, spin-polarised): 53 s (280 k-points) and 2.0 min (576 k-points) on 16 vCPUs (AMD EPYC).", "r²SCAN single point (16 atoms, 280 k-points, spin-polarised): 70 s on 16 vCPUs (AMD EPYC).", "Together these used 66 vCPU-minutes."]}}